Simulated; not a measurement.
{"formula": "Sb2XeF16", "space_group": "P-1", "property": "relaxed structure and formation energy", "method": {"name": "r²SCAN+rVV10", "program": "dft", "known_error": "On crystals of molecules or chains in our tests, it missed measured formation enthalpies by 0.07 eV per atom and volumes by 3% on average; but in 131 F-rich crystals, r²SCAN+rVV10, mostly without a U, made every volume smaller than the measured one, by 6% on average. Its competing phases and elements may have used any of our builds. Put on one zero, their energies agreed within 0.13 meV per atom in nine of ten, but about one magnetic run in fifty ended in another state."}, "notes": ["The values with spin–orbit coupling rest on a further run, with no atom moved. All the others leave it out.", "The hull is built from a list of measured and predicted phases of these elements, in the same method. Most of those were relaxed by a learned potential and then loosely by DFT, which in a few left the potential's cell as it was.", "The cohesive energy is relative to free atoms, and not to free molecules.", "A label such as Sb1 counts that element's sites, in the structure's order.", "Our list of phases has no other structure of this formula, so none was compared.", "In a crystal of molecules, the gap in r²SCAN+rVV10 was typically 35 to 45% narrower than by G₀W₀ in our tests.", "With spin–orbit coupling a gap in r²SCAN+rVV10 is usually too narrow, so it needn't be nearer the real one than the gap without."], "caution": "Some of these results are doubtful; see the notes after them.", "values": {"formation_energy_eV_per_atom": -1.865, "energy_above_hull_meV_per_atom": 0, "cohesive_energy_eV_per_atom": 2.91, "band_gap_eV": 4.58, "gap_is_direct": true, "least_direct_gap_eV": 4.58, "density_g_per_cm3": 4.04, "volume_Å3_per_atom": 14.7, "magnetic_order": "none", "formation_energy_with_spin_orbit_eV_per_atom": -1.859, "band_gap_with_spin_orbit_eV": 4.33, "least_direct_gap_with_spin_orbit_eV": 4.33, "dimensions_of_bonding": 0, "is_polar": false, "nearest_neighbours_Å": {"Xe–F": 1.82, "Sb–F": 1.86}, "neighbours": {"Sb1 and Sb2": "6 F at 1.86 to 2.05 Å [SbF₆ octahedron, uneven bonds, angles 84 to 95°]", "Xe": "5 F (1 at 1.82, 2 at 1.85 and 2 at 1.86 Å)", "F1, F2, F3, F4, F7, F8, F10, F11, F13 and F16": "1 Sb at 1.86 to 1.90 Å", "F5, F9, F12, F14 and F15": "1 Xe at 1.82 to 1.86 Å", "F6": "2 Sb at 2.03 and 2.05 Å (139° apart)"}, "shortest_distances_of_other_pairs_Å": {"Sb–Sb": 3.83}, "lowest_mixture_of_other_formulas": [{"formula": "SbXeF11", "space_group": "Pnma", "share_of_atoms": 0.684, "formation_energy_eV_per_atom": -1.598, "structure_is_from": "the Materials Project"}, {"formula": "SbF5", "space_group": "I4/m", "share_of_atoms": 0.316, "formation_energy_eV_per_atom": -2.438, "structure_is_by_analogy": true}], "energy_above_that_mixture_meV_per_atom": -2}, "structure": {"cell": {"a": 8.372, "b": 8.31, "c": 9.033, "alpha": 68.71, "beta": 74.7, "gamma": 76.77}, "sites": [["Sb", "2i", 0.1035, 0.2003, 0.2437], ["Sb", "2i", 0.2747, 0.5854, 0.2535], ["Xe", "2i", 0.2653, 0.1228, 0.7029], ["F", "2i", 0.0164, 0.6959, 0.9232], ["F", "2i", 0.0087, -0.0085, 0.3223], ["F", "2i", 0.0478, 0.6878, 0.2586], ["F", "2i", 0.0588, 0.6937, 0.621], ["F", "2i", 0.1344, 0.0364, 0.9064], ["F", "2i", 0.2135, 0.4191, 0.1631], ["F", "2i", 0.1993, 0.4257, 0.4601], ["F", "2i", 0.2384, 0.1126, 0.4034], ["F", "2i", 0.2727, 0.3176, 0.7548], ["F", "2i", 0.283, 0.1198, 0.1027], ["F", "2i", 0.3317, 0.72, 0.0371], ["F", "2i", 0.3135, 0.8961, 0.6949], ["F", "2i", 0.3257, 0.7376, 0.3371], ["F", "2i", 0.4278, 0.0334, 0.823], ["F", "2i", 0.4541, 0.1721, 0.5414], ["F", "2i", 0.4859, 0.45, 0.2464]], "relaxed_in": "r²SCAN+rVV10", "before_relaxation": {"source": "a calculated one from the Materials Project", "space_group": "P-1", "cell": {"a": 8.869, "b": 8.901, "c": 9.596, "alpha": 68.82, "beta": 75.6, "gamma": 76.7}, "sites": [["Sb", "2i", 0.1001, 0.2091, 0.2473], ["Sb", "2i", 0.2673, 0.58, 0.2583], ["Xe", "2i", 0.2623, 0.1261, 0.7035], ["F", "2i", 0.0065, 0.6901, 0.9189], ["F", "2i", 0.0167, 0.0099, 0.3097], ["F", "2i", 0.0508, 0.6851, 0.2739], ["F", "2i", 0.0632, 0.697, 0.6264], ["F", "2i", 0.1268, 0.0452, 0.902], ["F", "2i", 0.1943, 0.4224, 0.1817], ["F", "2i", 0.2061, 0.431, 0.458], ["F", "2i", 0.221, 0.1266, 0.4087], ["F", "2i", 0.2647, 0.3204, 0.7533], ["F", "2i", 0.2804, 0.14, 0.1173], ["F", "2i", 0.3078, 0.7076, 0.0513], ["F", "2i", 0.3095, 0.9033, 0.6923], ["F", "2i", 0.3307, 0.722, 0.3307], ["F", "2i", 0.4249, 0.0345, 0.8297], ["F", "2i", 0.449, 0.1739, 0.5448], ["F", "2i", 0.4676, 0.4502, 0.24]]}}, "notes_on_the_results": {"notes": ["DFT reaches this structure both by itself and after a learned potential has taken the relaxation's first steps. No distortion of lower symmetry was looked for, except any that an order of spins or orbitals brings, so the crystal may be unstable against one.", "Through its 6 F, each Sb shares a corner with 1 Sb (Sb–F–Sb 139°). Through its 5 F, Xe shares no corner.", "The strongest bonds, judged by their lengths, form separate Sb₂F₁₁ and XeF₅ groups, and the shortest contact between those is F–F at 2.48 Å. That joins two of one kind of part, and not parts of different kinds.", "The formation energy is relative to rhombohedral Sb, Xe atoms and F₂ molecules.", "No moments survive from a start with parallel spins.", "The band gap is direct, at Γ. The valence bands are as high at the zone-boundary point k = (0.5, 0.5, 0.5), to within 0.01 eV. Here k is in the reciprocal axes of the conventional cell.", "Its band edges weren't searched for again with spin–orbit coupling, so its gap with that may be too wide."]}, "run_times": {"relaxation_and_ground_state": ["The learned potential PET-MAD, first guess at the structure, which DFT may not use (38 atoms): 14 s on 4 vCPUs (Intel Xeon).", "r²SCAN+rVV10 single point, 3 runs (38 atoms): from 13 s (12 k-points) to 69 s (18 k-points, spin-polarised) on 4 vCPUs, summing to 2.1 min.", "r²SCAN+rVV10 relaxation, 2 runs (38 atoms): 22 s (12 k-points, 5 steps) and 45 s (3×3×3 k-mesh, 10 steps) on 16 vCPUs (AMD EPYC).", "r²SCAN+rVV10 relaxation (38 atoms, 12 k-points, 7 steps): 55 s on 4 vCPUs (Intel Xeon 6975P-C).", "r²SCAN+rVV10 relaxation (38 atoms, 80 k-points, 2 steps): 4 s on one H100 GPU.", "r²SCAN+rVV10 single point with band energies (38 atoms, 3×3×3 k-mesh, bands at 53 k-points): 3 s on one H100 GPU.", "r²SCAN+rVV10 single point with band energies (38 atoms, 3×3×3 k-mesh, bands at 31 k-points): 85 s on 4 vCPUs (Intel Xeon 6975P-C).", "r²SCAN+rVV10+SOC single point with band energies (38 atoms, 12 k-points, bands at 14 k-points): 4 s on one H100 GPU.", "Together these used 37 vCPU-minutes and 11 s of an H100."]}}